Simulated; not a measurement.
{"formula": "SrCe3Ti4O12", "space_group": "Pm", "property": "a calculation that gave no result", "of": {"calculation": "an absorption spectrum", "settings": {"gap": "HSE06", "wavelength": 589, "thickness": 500}}, "method": {"name": "an absorption spectrum, for the crystal as relaxed in r²SCAN+U (U = 1 eV on Ce and 1.4 eV on Ti)", "program": "dft"}, "notes": ["The remaining notes are on the crystal's structure and ground state.", "In our tests on oxides, the gap in r²SCAN with a U missed measured ones by 0.5 eV on average, and was about as often too wide as too narrow.", "r²SCAN+U can choose the wrong magnetic order, or give one to a crystal that really has none."], "caution": "The crystal's structure or ground state is in some doubt; see the notes after the results.", "structure": {"cell": {"a": 5.59, "b": 7.844, "c": 5.607, "beta": 90.26}, "sites": [["Sr", "1a", -0.0005, 0, -0.001], ["Ce", "1a", 0.4828, 0, 0.5008], ["Ce", "1b", 0.5018, 0.5, 0.4184], ["Ce", "1b", 0.9879, 0.5, 0.9161], ["Ti", "2c", 0.4931, 0.2471, 0.9619], ["Ti", "2c", 0.9941, 0.2488, 0.4617], ["O", "1a", 0.5547, 0, 0.9513], ["O", "1a", 0.9112, 0, 0.4583], ["O", "1b", 0.0699, 0.5, 0.4712], ["O", "1b", 0.414, 0.5, 0.9808], ["O", "2c", 0.2151, 0.2179, 0.7538], ["O", "2c", 0.2925, 0.2152, 0.2597], ["O", "2c", 0.7036, 0.2926, 0.6738], ["O", "2c", 0.7769, 0.2949, 0.1663]], "relaxed_in": "r²SCAN+U (U = 1 eV on Ce and 1.4 eV on Ti)", "starting_structure": "a guess, made by putting other elements into another crystal's structure, and relaxing or resizing it with learned potentials"}, "ground_state": {"method": "r²SCAN+U", "program": "dft", "energy_above_hull_meV_per_atom": 7, "magnetic_order": "ferromagnetic", "kind_of_order_is_decided_in_this_method": false}, "notes_on_the_results": {"notes": ["It was stopped before it finished.", "The remaining notes are on the crystal's structure and ground state.", "The magnetic order is undecided, since the lowest states are too close to rank with confidence."]}, "run_times": {"this_calculation": ["HSE06 single point with band energies, 7 runs (20 atoms, 36 k-points, spin-polarised): from 32 min to 2.5 h (both of those: bands at 15 k-points) on 16 vCPUs (Intel Xeon), summing to 11 h.", "PBEsol+U single point, 2 runs (20 atoms, 12 k-points, spin-polarised): 3.1 to 3.3 min each on 4 vCPUs (Intel Xeon).", "PBEsol+U search for the lowest filling of the orbitals (20 atoms, 12 k-points, spin-polarised, light settings): 18 min on 4 vCPUs (Intel Xeon).", "r²SCAN+U single point with independent-particle optics, unfinished (20 atoms, 480 k-points, 117 empty bands, spin-polarised): 5.0 h on 16 vCPUs (Intel Xeon).", "Together these used 259 vCPU-hours."]}}